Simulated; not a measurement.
{"formula": "BeAlH5", "space_group": "C2/c", "property": "effective masses", "method": {"name": "r²SCAN without spin–orbit coupling or phonons, as the bare bands' conductivity masses, averaged over each edge's carriers at 300 K", "program": "The DFT code and BoltzTraP2 26.3.1", "known_error": "In our tests against HSE06 with spin–orbit coupling, r²SCAN's mean masses were 8% off for the electrons of 12 semiconductors and 13% off for the holes of nine, which were mostly too light."}, "notes": ["A carrier's mass is the harmonic mean over directions.", "The distance to the next band is the least at one k-point, among the states within 0.1 eV of the edge.", "Coordinates of k are in the reciprocal axes of the conventional cell.", "The remaining notes are on the crystal's structure and ground state.", "The gap in r²SCAN is typically 20 to 30% too narrow, by our tests."], "structure": {"cell": {"a": 5.994, "b": 7.075, "c": 6.263, "beta": 116.22}, "sites": [["Be", "4e", 0, 0.3322, 0.25], ["Al", "4a", 0, 0, 0], ["H", "4e", 0, 0.9091, 0.25], ["H", "8f", 0.0928, 0.2206, 0.1175], ["H", "8f", 0.1911, 0.4532, 0.4094]], "relaxed_in": "r²SCAN", "starting_structure": "a calculated one from the Alexandria database"}, "values": {"electron_mass_mₑ": 0.51, "electron_masses_by_direction_mₑ": {"at 9° from [10−1]": 0.36, "along b": 0.42, "at 7° from [101]": 1.5}, "electron_density_of_states_mass_mₑ": 0.6, "effective_density_of_conduction_states_at_300_K_per_cm3": 1.2e+19, "conduction_bottom_at": "Γ", "distance_to_the_next_conduction_band_eV": 1.27, "hole_mass_mₑ": 1.2, "hole_masses_by_direction_mₑ": {"at 8° from the normal to the bc plane": 0.67, "at 8° from c": 1.2, "along b": 3.7}, "hole_density_of_states_mass_mₑ": 2.2, "effective_density_of_valence_states_at_300_K_per_cm3": 8e+19, "valence_top_at": "near k = (0.53, 0, −0.09)", "distance_to_the_next_valence_band_eV": 0.31}, "ground_state": {"method": "r²SCAN", "program": "dft", "energy_above_hull_meV_per_atom": 14, "magnetic_order": "none"}, "run_times": {"this_property": ["r²SCAN single point with band energies, 5 runs (14 atoms, 100 k-points): from 2 s (bands at 297 k-points) to 5 s (bands at 263 k-points) on 16 vCPUs, summing to 18 s.", "r²SCAN single point with band energies (14 atoms, 100 k-points, bands at 1 k-point): 4 s on 4 vCPUs (AMD EPYC).", "BoltzTraP2, band interpolation and Boltzmann transport (14 atoms, 3 bands, 669 irreducible k-points): 12 s on 4 vCPUs (Intel Xeon).", "Together these used 5.9 vCPU-minutes."]}}